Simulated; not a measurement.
{"formula": "NpGa4", "space_group": "Imma", "property": "altermagnetism and spin splitting", "method": {"name": "r²SCAN", "program": "dft", "known_error": "Its classing of a given order agreed with a second analysis for all 137 antiferromagnets in our tests, so it is as sure as the calculated order and structure."}, "notes": ["These values belong to the calculated collinear order, which may well not be the real one, and another order would have others.", "The values leave out spin–orbit coupling.", "The remaining notes are on the crystal's structure and ground state.", "A partly filled 5f shell has several states in r²SCAN, and a calculation can end in one that is up to 0.1 eV per atom above the lowest, with another gap and another ranking of the magnetic orders. In our tests, r²SCAN's volumes for metals with moments on uranium, plutonium or americium ran from 6% too small to 15% too large.", "The moments on neptunium are the spins alone, without the orbital moment, which opposes the spin and is usually as large or larger. The real moments on neptunium, and their order, may be quite different, and in many such metals they vanish.", "DFT can miss strong correlation in the 5f bands of neptunium, so the real states at the Fermi level may be quite different.", "r²SCAN can give a metal moments that are too large, or that the real one lacks, and can choose the wrong order."], "caution": "The crystal's structure or ground state is in some doubt; see the notes after the results.", "values": {"is_altermagnet": false, "largest_spin_moment_within_a_sphere_μB": 3.65}, "structure": {"cell": {"a": 4.346, "b": 6.338, "c": 13.749}, "sites": [["Np", "4e", 0, 0.25, 0.3877], ["Ga", "4a", 0, 0, 0], ["Ga", "4e", 0, 0.25, 0.6084], ["Ga", "8h", 0, 0.0382, 0.8021]], "relaxed_in": "r²SCAN", "starting_structure": "a calculated one from the Materials Project"}, "ground_state": {"method": "r²SCAN", "program": "dft", "energy_above_hull_meV_per_atom": 6, "magnetic_order": "antiferromagnetic"}, "notes_on_the_results": {"notes": ["In the calculated order, spins are opposed in all of the Np–Np pairs at 4.35 Å and in half at 4.37 Å. The real crystal's pattern can be another.", "It isn't an altermagnet, since a translation takes one spin's atoms to the other's, which makes the two spins' bands the same at every k-point. None of the orders that were searched is one.", "The remaining notes are on the crystal's structure and ground state.", "In its magnetic order, a distortion shifts atoms by up to 0.01 Å, which is averaged out in the structure that is given."]}}